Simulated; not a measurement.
{"formula": "YMg2Si2", "space_group": "I4/mmm", "property": "Bader charges", "method": {"name": "r²SCAN, with Bader's analysis of the density", "program": "our DFT code", "known_error": "In our tests on over 100 crystals, our DFT code's and VASP's mean charges of an element differed by 0.01 e in the median, and by about 0.3 e at most, in perchlorates, where our DFT code's match a calculation with all the electrons."}, "notes": ["A Bader charge is not an oxidation state: in a salt it's usually smaller, and in an alloy it also counts how the atoms share the space.", "Our own script averages the atoms' charges, and gives any maximum of the density on a bond between two like atoms of a non-metal or metalloid to those atoms.", "Electrons between the atoms, as in an electride, count as an atom's unless the density has a maximum there."], "values": {"mean_charges_e": {"Y": 1.6, "Mg": 1.52, "Si": -2.31}, "mean_basin_volumes_Å3": {"Y": 17.8, "Mg": 6.5, "Si": 34.9}}, "structure": {"cell": {"a": 4.18, "c": 11.514}, "sites": [["Y", "2a", 0, 0, 0], ["Mg", "4d", 0, 0.5, 0.25], ["Si", "4e", 0, 0, 0.3983]], "relaxed_in": "r²SCAN", "starting_structure": "a calculated one from the Open Quantum Materials Database"}, "ground_state": {"method": "r²SCAN", "program": "our DFT code", "energy_above_hull_meV_per_atom": 93, "magnetic_order": "none"}, "notes_on_the_results": {"notes": ["The remaining notes are on the crystal's structure and ground state.", "Another structure of this formula, one built by analogy with a form of CeMg₂Si₂, in space group P4/mmm, lies 29 meV per atom below the crystal."]}, "run_times": {"this_property": ["Our DFT code, r²SCAN single point with Bader charges (5 atoms, 864 k-points): 11 s on 4 vCPUs (Intel Xeon)."]}}